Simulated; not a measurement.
{"formula": "ZrCo2Ge2", "space_group": "I4/mmm", "property": "plasma frequency and Fermi velocity", "method": {"name": "r²SCAN", "program": "The DFT code and BoltzTraP2 26.3.1", "known_error": "In our tests on 28 metals, its plasma frequencies missed the measured ones by 13% in the median and were mostly too high, most of all in the magnets Fe and FeSn, at 1.7 and 2.6 times the measured."}, "notes": ["BoltzTraP2 interpolated the bands from 620 irreducible k-points. The sums over the Fermi surface are at 300 K, without spin–orbit coupling, averaged over magnetic domains. The plasma frequency is Drude's, unscreened. All electrons are taken to have one mean free path λ, which isn't calculated. Correlations that make electrons heavier are left out.", "These are the figures of the magnetic order that is given, and can change much with that order.", "The remaining notes are on the crystal's structure and ground state.", "r²SCAN puts the magnetic metals Cr, Fe and Co too low in energy beside many of their compounds, so one that has been made can seem unstable, most of all where that element is among its competing phases.", "r²SCAN can give a metal moments that are too large, or that the real one lacks, and can choose the wrong order."], "caution": "The crystal's structure or ground state is in some doubt; see the notes after the results.", "values": {"plasma_frequency_eV": 3.43, "rms_fermi_velocity_1e5_m_per_s": 3.73, "resistivity_times_mean_free_path_1e-16_ohm_m2": 16.9, "lowest_plasma_frequency_eV": 2.95, "highest_plasma_frequency_eV": 4.22, "resistivity_times_mean_free_path_along_best_axis_1e-16_ohm_m2": 12.3, "resistivity_times_mean_free_path_along_worst_axis_1e-16_ohm_m2": 20.6}, "structure": {"cell": {"a": 3.853, "c": 9.811}, "sites": [["Zr", "2a", 0, 0, 0], ["Co", "4d", 0, 0.5, 0.25], ["Ge", "4e", 0, 0, 0.3758]], "relaxed_in": "r²SCAN", "starting_structure": "a calculated one from the Open Quantum Materials Database"}, "ground_state": {"method": "r²SCAN", "program": "dft", "energy_above_hull_meV_per_atom": 47, "magnetic_order": "antiferromagnetic", "kind_of_order_is_decided_in_this_method": false}, "notes_on_the_results": {"notes": ["The plasma frequency is 2.95 eV in the ab plane and 4.22 along c, with a root mean square of 3.43. On their own k-mesh, these sums have 0.47 states per eV and atom at the Fermi level.", "The resistivity times λ is 20.6 × 10⁻¹⁶ Ω m² in the ab plane and 12.3 along c, with a harmonic mean of 16.9.", "The remaining notes are on the crystal's structure and ground state.", "The magnetic order is undecided, since the lowest states are too close to rank with confidence.", "In its magnetic order, a distortion strains the crystal by up to 1.2%, which is averaged out in the structure that is given."]}, "run_times": {"this_property": ["r²SCAN single point with band energies, 5 runs (10 atoms, 600 k-points, spin-polarised): from 24 s (bands at 100 k-points) to 52 s (bands at 320 k-points) on 16 vCPUs (AMD EPYC), summing to 3.2 min.", "BoltzTraP2, band interpolation and Boltzmann transport, 3 runs (10 atoms, 14 bands): from 6 s (100 irreducible k-points) to 10 s (620 irreducible k-points) on 4 vCPUs (AMD EPYC), summing to 24 s.", "Together these used 52 vCPU-minutes."]}}